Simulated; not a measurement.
{"material": "amorphous SiO₂/largely crystalline HfO₂ with an oxide layer of 75% La and 25% B", "family": "dipole layers between amorphous silica and largely crystalline hafnia", "design": {"dopant": "B", "codopant": "La", "share": 75}, "added_cations_1e14_per_cm2": {"B": 1.81, "La": 5.44}, "method": "Learned potentials made this structure. NEP89 quenched the two films, and PET-MAD relaxed them, and then, with every mass set to 25 u, melted the middle of the stack at 5000 K, held it at 3200 K for 4.5 ps, cooled it to 1400 K in 9 ps and then to 100 K, and relaxed it. r²SCAN at 500 eV (PAW, Γ point, dipole correction) then relaxed it for up to 12 steps, towards 0.12 eV/Å. Atoms tagged 0 stayed where the potentials put them, and those tagged 2 moved as one body. The undoped stacks' and crystalline oxides' values were calculated beforehand in the DFT code, with the same PAW files. A threshold shift is the vacuum step of a blank, which is the same stack with a layer of HfO₂, less this stack's.", "check_against_measurements": "This method missed its check: for six elements, differences between mean shifts were 0.32 V off, where 0.25 was allowed and predicting no change gives 0.44. That supports a large change's direction, and not its size. The other quantities are unchecked.", "limits": "There is no silicon channel, gate metal or fixed charge, and the layer was put at the interface by hand. The potentials have no explicit long-range electrostatics. PET-MAD's energies favour large dipoles more than r²SCAN's do, so it probably exaggerates differences between layers. The slab's free faces can set its gap. The melt's height is fixed by an assumed volume for each oxide, which the added thickness mostly repeats.", "note": "This is one small glass. Its step scatters from glass to glass by 0.6 to 1.2 V, depending on the layer, so only the mean of many is a prediction. A state's shares are as the DFT code divides it among the atoms, and another division would give other shares.", "zero_of_the_shifts": "The blank only adds HfO₂ to HfO₂, which should shift nothing, yet its vacuum step lies 0.26 ± 0.05 V from that of the stack with no layer, for an unknown cause. So the zero of these shifts is unsure by about that much, and those from the blank were mostly more negative than the measured ones.", "threshold_shift_of_all_cells_V": {"mean": -0.609, "standard_error": 0.068, "cells": 127, "mean_from_the_stack_with_no_layer": -0.345}, "r2SCAN": {"vacuum_step_hafnia_less_silica_eV": -1.409, "slab_gap_eV": 4.427, "highest_filled_state_shares": {"O": 0.93, "Si": 0.0, "Hf": 0.04, "B": 0.0, "La": 0.03}, "lowest_empty_state_shares": {"O": 0.4, "Si": 0.0, "Hf": 0.6, "B": 0.0, "La": 0.0}, "threshold_shift_V": 0.661, "largest_force_left_eV_per_angstrom": 0.108, "dopants": {"B": {"effective_coordination_number": 2.95, "oxygen_bond_angstrom": 1.372, "share_of_its_oxygens_on_Si": 0.67, "share_of_its_oxygens_on_Hf": 0.17}, "La": {"effective_coordination_number": 5.43, "oxygen_bond_angstrom": 2.409, "share_of_its_oxygens_on_Si": 0.31, "share_of_its_oxygens_on_Hf": 0.69}}, "Si_O_Si_bridges": 43, "oxygens_on_one_Si": 10, "O_O_bonds": 0}, "structure_from_the_learned_potentials": {"cell_angstrom": [10.5, 10.5, 29.0], "elements": "O Si Si O Si Si O O O O O O O O Si Si O Si O O Si O Si O O O O O O O O O Si Si Si Si O Si O O O O O O O O O Si Si Si O O Si O Si Si Si O O Si O Si O O O O O O O O Si O O O O Hf O Hf Hf O O Hf O O Hf O O O O O O O O O Hf O O O O Hf Hf O Hf Hf Hf O O Hf O Hf O O Hf Hf Hf O Hf O Hf Hf O Hf O O O O O O O O O O O O Hf O O Hf O O Hf Hf O O B O La O O O O O O B O La O La O La La O O La", "tags": "00111101010010011110101010000111100000111001111110000100010111100000100121211221211121122222111212121221122221222221121211111112212111122221121211111111111111111111", "positions_angstrom": [[3.792, 8.636, 7.755], [7.759, 6.128, 6.022], [9.7, 1.235, 9.524], [7.592, 8.905, 11.511], [0.034, 8.753, 9.072], [1.98, 9.491, 11.349], [2.529, 9.743, 5.826], [3.884, 5.046, 9.876], [0.84, 8.974, 7.629], [9.661, 7.362, 9.109], [9.82, 1.981, 8.157], [0.315, 0.647, 6.137], [1.035, 8.604, 10.355], [5.934, 2.507, 5.731], [5.158, 8.145, 8.496], [7.448, 0.005, 11.673], [6.864, 0.42, 13.111], [3.163, 1.053, 9.272], [4.765, 1.568, 12.273], [5.305, 6.587, 8.114], [10.472, 1.044, 12.02], [7.894, 6.068, 7.633], [3.229, 5.231, 11.364], [7.062, 10.428, 5.685], [6.351, 3.115, 9.833], [6.581, 5.103, 5.573], [7.075, 1.338, 7.883], [5.059, 8.904, 5.448], [7.426, 7.683, 5.613], [5.158, 8.191, 10.111], [2.769, 8.7, 12.52], [6.604, 0.526, 10.361], [7.808, 3.588, 10.445], [0.003, 4.905, 6.16], [1.467, 10.311, 6.91], [2.9, 5.617, 5.955], [6.392, 8.9, 7.753], [5.436, 4.038, 6.039], [1.646, 5.392, 11.554], [5.116, 8.633, 12.749], [8.594, 2.216, 10.174], [0.161, 3.307, 6.007], [8.515, 2.015, 5.834], [6.778, 6.805, 11.9], [0.977, 10.337, 12.333], [0.44, 1.523, 10.534], [2.984, 2.252, 10.39], [1.205, 2.45, 14.185], [6.13, 1.589, 9.182], [7.073, 1.446, 6.265], [10.377, 5.223, 7.759], [4.625, 1.343, 8.463], [3.629, 8.592, 6.119], [8.662, 4.89, 9.824], [6.535, 8.962, 6.114], [9.963, 1.967, 6.537], [4.356, 5.309, 8.378], [2.403, 1.914, 13.207], [9.2, 5.596, 5.439], [3.436, 2.355, 11.985], [2.98, 10.264, 10.297], [5.316, 7.496, 11.577], [9.603, 10.11, 9.271], [1.372, 5.433, 5.487], [4.016, 4.548, 5.368], [2.956, 5.472, 7.58], [5.168, 4.098, 7.654], [2.117, 0.875, 7.984], [8.998, 0.465, 11.851], [3.246, 7.139, 5.547], [9.157, 5.873, 8.612], [2.316, 9.318, 17.78], [4.274, 7.43, 23.632], [4.211, 4.229, 19.862], [0.777, 10.244, 23.588], [1.205, 2.435, 17.638], [0.843, 3.741, 19.98], [0.776, 3.624, 22.098], [4.277, 8.876, 22.11], [6.205, 9.143, 17.653], [6.028, 5.039, 21.616], [2.683, 10.324, 19.453], [8.713, 9.583, 15.06], [3.708, 6.149, 15.844], [4.275, 3.623, 22.1], [0.45, 7.608, 16.274], [8.092, 2.86, 15.072], [6.028, 10.289, 21.626], [0.775, 4.99, 23.573], [7.774, 10.244, 23.587], [7.778, 4.991, 23.573], [2.526, 5.038, 21.617], [7.77, 3.795, 20.05], [9.814, 3.577, 17.683], [9.57, 4.612, 19.436], [7.773, 2.186, 23.628], [6.137, 3.662, 17.749], [7.773, 7.431, 23.631], [7.75, 0.782, 18.878], [6.025, 6.286, 23.203], [0.855, 7.887, 18.207], [4.274, 2.184, 23.631], [0.776, 8.878, 22.113], [7.543, 7.692, 18.203], [5.029, 2.178, 16.966], [2.526, 2.509, 21.815], [9.526, 7.763, 21.821], [7.776, 8.877, 22.111], [9.524, 10.29, 21.631], [6.094, 4.819, 19.382], [6.025, 7.763, 21.82], [2.525, 10.29, 21.628], [9.525, 6.284, 23.203], [9.524, 1.042, 23.212], [2.525, 6.286, 23.203], [0.828, 9.265, 19.931], [9.423, 7.687, 15.059], [0.776, 2.186, 23.627], [9.396, 10.27, 19.448], [6.025, 1.038, 23.209], [7.664, 8.895, 19.982], [3.091, 4.36, 15.729], [6.155, 1.005, 15.849], [2.087, 4.381, 17.581], [3.054, 2.345, 16.604], [10.442, 2.287, 13.091], [9.393, 8.699, 18.167], [9.525, 2.511, 21.817], [4.28, 10.242, 23.584], [9.567, 5.654, 14.684], [4.277, 4.99, 23.573], [7.789, 7.248, 16.165], [8.175, 5.793, 18.514], [10.338, 0.884, 18.104], [6.06, 10.277, 19.397], [9.526, 5.038, 21.615], [6.024, 2.51, 21.816], [7.774, 3.625, 22.098], [2.526, 7.764, 21.82], [4.333, 9.203, 19.984], [2.348, 5.115, 19.448], [2.526, 1.041, 23.21], [2.152, 1.636, 19.131], [0.776, 7.43, 23.632], [3.841, 8.784, 13.386], [7.842, 3.905, 12.02], [6.32, 9.481, 14.819], [3.749, 3.946, 12.248], [4.882, 3.546, 15.29], [0.675, 1.802, 15.58], [3.916, 8.985, 14.705], [5.784, 6.632, 18.611], [8.909, 7.397, 12.885], [7.834, 7.7, 12.114], [2.684, 6.903, 18.703], [4.095, 7.866, 17.152], [0.348, 6.195, 19.244], [10.068, 5.056, 12.598], [4.158, 6.445, 11.921], [6.254, 2.735, 13.521], [8.822, 1.086, 16.257], [1.534, 4.024, 14.447], [4.674, 0.928, 18.563], [8.164, 4.696, 16.284]]}, "structure_after_r2SCAN": {"cell_angstrom": [10.5, 10.5, 29.0], "elements": "O Si Si O Si Si O O O O O O O O Si Si O Si O O Si O Si O O O O O O O O O Si Si Si Si O Si O O O O O O O O O Si Si Si O O Si O Si Si Si O O Si O Si O O O O O O O O Si O O O O Hf O Hf Hf O O Hf O O Hf O O O O O O O O O Hf O O O O Hf Hf O Hf Hf Hf O O Hf O Hf O O Hf Hf Hf O Hf O Hf Hf O Hf O O O O O O O O O O O O Hf O O Hf O O Hf Hf O O B O La O O O O O O B O La O La O La La O O La", "tags": "00111101010010011110101010000111100000111001111110000100010111100000100121211221211121122222111212121221122221222221121211111112212111122221121211111111111111111111", "positions_angstrom": [[3.792, 8.636, 7.755], [7.759, 6.128, 6.022], [9.681, 1.175, 9.489], [7.477, 8.884, 11.347], [0.005, 8.75, 9.038], [2.012, 9.483, 11.276], [2.529, 9.743, 5.826], [3.933, 5.02, 9.872], [0.84, 8.974, 7.629], [9.645, 7.357, 9.109], [9.82, 1.981, 8.157], [0.315, 0.647, 6.137], [1.021, 8.64, 10.302], [5.934, 2.507, 5.731], [5.158, 8.145, 8.496], [7.468, -0.018, 11.544], [6.905, 0.498, 12.939], [3.155, 1.074, 9.242], [4.699, 1.515, 12.064], [5.305, 6.587, 8.114], [10.493, 0.913, 11.933], [7.894, 6.068, 7.633], [3.254, 5.232, 11.335], [7.062, 10.428, 5.685], [6.391, 3.11, 9.8], [6.581, 5.103, 5.573], [7.075, 1.338, 7.883], [5.059, 8.904, 5.448], [7.426, 7.683, 5.613], [5.111, 8.177, 10.103], [2.871, 8.637, 12.342], [6.621, 0.513, 10.262], [7.844, 3.574, 10.413], [0.003, 4.905, 6.16], [1.467, 10.311, 6.91], [2.9, 5.617, 5.955], [6.392, 8.9, 7.753], [5.436, 4.038, 6.039], [1.683, 5.445, 11.467], [5.183, 8.564, 12.728], [8.661, 2.202, 10.231], [0.161, 3.307, 6.007], [8.515, 2.015, 5.834], [6.836, 6.758, 11.781], [1.045, 10.276, 12.342], [0.483, 1.337, 10.44], [2.898, 2.309, 10.292], [1.141, 2.475, 13.994], [6.116, 1.598, 9.155], [7.073, 1.446, 6.265], [10.377, 5.223, 7.759], [4.625, 1.343, 8.463], [3.629, 8.592, 6.119], [8.698, 4.869, 9.802], [6.535, 8.962, 6.114], [9.963, 1.967, 6.537], [4.356, 5.309, 8.378], [2.378, 1.915, 13.103], [9.2, 5.596, 5.439], [3.385, 2.344, 11.87], [3.003, 10.289, 10.257], [5.357, 7.452, 11.536], [9.523, 10.072, 9.153], [1.372, 5.433, 5.487], [4.016, 4.548, 5.368], [2.956, 5.472, 7.58], [5.168, 4.098, 7.654], [2.117, 0.875, 7.984], [9.064, 0.255, 11.699], [3.246, 7.139, 5.547], [9.157, 5.873, 8.612], [2.196, 9.528, 17.405], [4.168, 7.617, 23.226], [4.105, 4.43, 19.465], [0.671, 10.431, 23.181], [1.12, 2.665, 17.358], [0.744, 3.901, 19.54], [0.67, 3.811, 21.691], [4.171, 9.063, 21.704], [6.107, 9.33, 17.263], [5.922, 5.226, 21.21], [2.599, 10.518, 19.064], [8.728, 9.758, 14.792], [3.628, 6.317, 15.447], [4.169, 3.81, 21.694], [0.449, 7.771, 15.911], [8.061, 3.045, 14.763], [5.922, 10.476, 21.22], [0.669, 5.177, 23.166], [7.668, 10.431, 23.181], [7.672, 5.178, 23.166], [2.42, 5.225, 21.21], [7.669, 3.994, 19.656], [9.671, 3.766, 17.288], [9.462, 4.795, 19.018], [7.667, 2.373, 23.222], [6.046, 3.822, 17.432], [7.667, 7.618, 23.225], [7.649, 0.942, 18.484], [5.919, 6.473, 22.796], [0.761, 8.079, 17.845], [4.168, 2.371, 23.224], [0.67, 9.065, 21.707], [7.453, 7.884, 17.816], [4.922, 2.372, 16.637], [2.42, 2.696, 21.409], [9.42, 7.95, 21.415], [7.67, 9.064, 21.705], [9.418, 10.477, 21.225], [5.988, 5.023, 19.012], [5.919, 7.95, 21.413], [2.419, 10.477, 21.222], [9.419, 6.472, 22.796], [9.418, 1.23, 22.805], [2.419, 6.473, 22.796], [0.72, 9.443, 19.554], [9.399, 7.863, 14.738], [0.67, 2.373, 23.221], [9.302, 10.44, 19.082], [5.919, 1.226, 22.803], [7.557, 9.056, 19.588], [3.01, 4.535, 15.338], [6.064, 1.234, 15.517], [2.009, 4.608, 17.188], [2.965, 2.567, 16.248], [10.393, 2.212, 12.92], [9.301, 8.905, 17.759], [9.419, 2.698, 21.411], [4.174, 10.429, 23.178], [9.481, 5.809, 14.492], [4.171, 5.177, 23.167], [7.676, 7.483, 15.777], [8.082, 6.0, 18.13], [10.27, 1.128, 17.871], [5.961, 10.456, 19.015], [9.42, 5.225, 21.209], [5.918, 2.698, 21.41], [7.668, 3.812, 21.692], [2.42, 7.951, 21.414], [4.236, 9.37, 19.579], [2.238, 5.325, 19.057], [2.42, 1.228, 22.804], [2.145, 1.848, 18.775], [0.67, 7.617, 23.225], [3.882, 8.821, 13.258], [7.836, 3.943, 11.965], [6.334, 9.602, 14.683], [3.716, 3.92, 12.211], [4.853, 3.766, 15.011], [0.616, 1.876, 15.396], [3.878, 9.19, 14.538], [5.693, 6.81, 18.183], [9.005, 7.493, 12.603], [7.857, 7.705, 11.916], [2.58, 7.116, 18.355], [3.974, 8.051, 16.793], [0.258, 6.377, 18.873], [10.086, 5.062, 12.491], [4.238, 6.379, 11.931], [6.174, 2.768, 13.308], [8.767, 1.312, 15.987], [1.373, 4.083, 14.14], [4.571, 1.096, 18.21], [7.913, 4.901, 15.923]]}, "run_times": ["melt and quench of 2 cells with the learned potential PET-MAD, 64 runs (164 atoms): 2,073 to 5,187 s each on 4 vCPUs (AMD EPYC, Intel Xeon).", "r²SCAN relaxation, 127 runs (164 atoms): 141 to 1,256 s each on 16 vCPUs (AMD EPYC, Intel Xeon).", "HSE06 single point, 4 runs (164 atoms): 614 to 1,033 s each on 16 vCPUs (Intel Xeon)."]}